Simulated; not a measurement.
{"film": "amorphous InGaZnO₄", "defect": "an oxygen vacancy", "method": "Plane-wave PAW DFT in VASP 6.6.1, with the potentials In_d, Ga_d_GW, Zn, O and H, at 450 eV, in a periodic amorphous cell of about 72 metal atoms, made self-consistent at the one k-point (¼, ¼, ¼). Each run begins with a rough one in PBEsol, which in a charged cell gives a BRMIX warning, as it starts from neutral atoms. Every run is a single point at a structure that r²SCAN relaxed in our DFT code, in a cell that a learned potential had quenched. A defect's structure is a minimum from a search about one site. It needn't be the lowest there, nor its charge the stable one. The cell has one defect for about 100 O, and a uniform background cancels any charge. Its O are matched to the perfect film's by the least movement, which also names any vacant site, and a distance from the defect is from the nearest of that site and its H. r²SCAN and LAK are meta-GGAs, and HSE06 is a screened hybrid. A shift is a core electron's binding energy, as XPS sees it, less its element's mean in the perfect cell. An initial-state shift has no hole, and is that of the depth of r²SCAN's 1s level, for the metals too. A shift with the hole comes from the cost in total energy of taking an electron from one atom's O 1s, In 3d, Ga 2p or Zn 2p shell and out of the cell, while the valence electrons relax, without spin, and the atoms and the other core electrons are held. That cost less the 1s level's depth is set against its mean over eight O, or two atoms of that metal, drawn at random from the perfect cell, and the difference is added to the initial-state shift. A defect's cell is aligned with the perfect one on the levels of the half of the atoms that lie furthest from the defect. The atoms described are any hydroxyl's O, the nearest metal to any H on metal and, where electrons are trapped, the nearby metal or pair of metals whose spheres gain most s electrons in r²SCAN. Beside an H, those must also match the metals that hold the electrons in our DFT code. If that leaves no O or no metal, the most changed one is added, which is that within 4 Å whose 1s level the defect moves most, up or down. In, Ga and Zn count as bonded to O within 2.65, 2.35 and 2.5 Å, and to H within 2.45, 2.2 and 2.25, and H to O within 1.3.", "film's_making": "The film is modelled by 8 cubic, periodic and stoichiometric cells of 168 atoms, with no surface and no hydrogen of their own. A learned potential cooled each from a melt, at 10 K/ps from 1,900 to 700 K, at no pressure. r²SCAN relaxed the cells to zero pressure, though a cube keeps a shear stress of about 1 GPa, and aged them: it put a vacancy (neutral, and +2) or a proton at each O, or a hydride beside each metal atom, relaxed, undid that and relaxed again, and kept any form that was over 0.04 eV lower with no O–O or metal–metal bond. A wider search can still find lower ones. A sputtered or ALD film isn't made so, and its structure may differ.", "known_errors": "An initial-state shift can have the wrong sign beside a defect: in our first 450 or so defects, r²SCAN's hole added 0.4 to 1.0 eV at a hydroxyl, and took 0.3 to 1.0 eV from a metal with trapped electrons, 0.2 ± 0.1 from a hydride's metal and 0.1 ± 0.2 from an O beside a vacancy. Beside a charged defect that was alone, with no free carriers, the shifts would be roughly 0.2 eV higher for each positive charge and lower for each negative one, which can be 100% of them, and that isn't added. The few drawn atoms leave the zero of the shifts with a hole unsure by about 0.04 eV, or 8% of a shift of 0.5 eV. In five defects' cells, a cutoff of 600 eV or four k-points moved r²SCAN's shifts by at most 0.01 eV, or 2% of their mean size. Between gases, such shifts were within about 5% of those of PySCF with all electrons, though each metal had only two or three gases. No larger cell was tried, and no second code has repeated a film.", "lab_check": "Against hydroxyls' measured O 1s shifts in eight crystalline hydroxides and oxyhydroxides, r²SCAN's were 14% (0.16 eV) off on average, mostly too small, which passes our bar of 25%. LAK's and HSE06's were 12% off. In amorphous InGaZnO₄, ZnGa₂O₄ and ZnAl₂O₄, seven separations of O 1s from a metal's line, less the same in that metal's own oxide, were 92% (0.23 eV) off in r²SCAN, which misses that bar, though the sources themselves scatter by 0.1 to 0.3 eV. The shifts of metal–metal bonds in GaSe and InSe had the right sign and were 33% too small, but are too few for a test. No shift at a vacancy or a hydride was checked.", "series": "XPS shifts: oxygen vacancies in amorphous InGaZnO₄", "cell": {"name": "cell 5, site 80", "atoms_with_no_defect": "In24 Ga24 Zn24 O96", "side_Å": 12.84, "film's_density_g/cm³": 5.84}, "charge": "+2", "metals_about_the_vacant_site_in_the_perfect_film": "In3Zn", "atoms_within_4_Å_of_the_defect_or_described_below,_by_their_numbers_in_this_cell,_xyz_in_Å": "the vacant site: 0.00 0.00 0.00; O 111: -0.55 -0.37 -1.84; In 23: 1.50 0.85 -1.42; Zn 58: -0.16 1.61 1.67; In 21: -2.30 -0.07 -0.53; O 105: 1.36 2.06 0.36; O 165: 0.99 0.16 2.34; O 152: -1.92 1.49 0.81; In 4: 1.34 -1.80 1.28; O 91: 2.55 -0.40 0.14; O 84: 0.63 -2.70 -0.50; Ga 42: -0.04 -2.18 -2.18; O 137: -2.88 -1.86 0.14; O 98: -0.27 -2.27 2.56; O 160: 0.46 2.00 -2.85; In 12: 2.90 1.03 1.71; O 162: -2.84 1.42 -1.83; O 76: 2.73 -0.55 -2.44; Zn 69: -2.29 2.89 -0.51; Zn 54: -2.09 -2.59 1.87; In 18: -1.44 1.13 -3.39", "atoms": [{"line": "O 1s of atom 111", "is": "the most changed O within 4 Å", "neighbours_(and_how_many_O_each_metal_has)": "Ga at 1.91 Å (4 O), In at 2.21 Å (4 O), In at 2.33 Å (6 O), In at 2.42 Å (6 O)", "from_the_defect_Å": 1.95, "in_the_perfect_film": "Ga at 1.84 Å (4 O), In at 2.10 Å (6 O), In at 2.20 Å (5 O)", "moved_from_there_Å": 1.0, "initial-state_shift_in_r²SCAN_eV": 1.05, "of_which_the_change_from_the_perfect_film_eV": 1.21, "shift_with_the_hole_eV": {"r²SCAN": 0.73, "LAK": 0.77, "HSE06": 0.79}}, {"line": "In 3d of atom 21", "is": "the most changed metal within 4 Å", "neighbours": "O at 2.00, 2.05, 2.09 and 2.21 Å; nearest metal Zn at 2.96 Å", "from_the_defect_Å": 2.36, "in_the_perfect_film": "O at 2.05, 2.08, 2.12, 2.16 and 2.20 Å; nearest metal Zn at 2.96 Å", "moved_from_there_Å": 0.29, "initial-state_shift_in_r²SCAN_eV": 0.78, "of_which_the_change_from_the_perfect_film_eV": 0.96, "shift_with_the_hole_eV": {"r²SCAN": 0.66, "LAK": 0.65, "HSE06": 0.74}}], "other_atoms_within_4_Å": {"columns": "the atom (and its neighbours), its distance from the defect in Å, its initial-state shift in r²SCAN, and the change in that from the perfect film, in eV", "rows": ["In 23 (6 O) 2.23 0.96 0.55", "Zn 58 (4 O, was 5 O) 2.32 0.52 0.60", "O 105 (In3Zn) 2.49 0.62 0.50", "O 165 (In2Zn2) 2.55 -0.01 0.55", "O 152 (InZn3) 2.56 0.58 0.66", "In 4 (5 O, was 6 O) 2.58 0.26 0.49", "O 91 (In3Ga) 2.58 0.68 0.48", "O 84 (InGaZn2) 2.81 0.39 0.36", "Ga 42 (4 O) 3.09 0.17 0.36", "O 137 (In3Zn) 3.43 0.59 0.30", "O 98 (InZn3) 3.43 0.16 0.14", "O 160 (In2Ga) 3.51 0.62 0.04", "In 12 (6 O) 3.52 0.32 0.44", "O 162 (In3Zn) 3.67 0.40 0.47", "O 76 (InGa2) 3.70 0.51 0.08", "Zn 69 (4 O) 3.72 0.41 0.33", "Zn 54 (4 O) 3.82 0.14 0.10", "In 18 (6 O) 3.85 0.49 0.47"]}, "initial-state_shifts_in_r²SCAN_of_the_cell's_95_O": {"mean_change_from_the_perfect_film_of_the_11_within_4_Å_eV": 0.44, "greatest_eV": {"here": 1.05, "at_the_same_sites_in_the_perfect_film": 0.68}, "number_over_+0.8_eV": {"here": 1, "at_the_same_sites_in_the_perfect_film": 0}}, "rough_addition_to_the_shifts_beside_the_defect_if_it_were_alone,_with_no_background_or_free_carriers,_as_a_point_charge_in_the_film's_calculated_static_permittivity_eV": 0.4, "mean_seconds_for_one_hole_on_16_vCPUs,_with_the_last_two_starting_from_r²SCAN's_orbitals": {"the start in PBEsol": 190, "r²SCAN": 341, "LAK": 348, "HSE06": 2288}, "run_times": ["r²SCAN ground state, with core levels and field gradients, in VASP, 2 runs (167 to 168 atoms): 502 to 763 s each on 16 vCPUs (AMD EPYC, Intel Xeon).", "single points with a core hole in r²SCAN, then LAK, then HSE06, in VASP, 2 runs (167 atoms): 3,041 to 3,298 s each on 16 vCPUs (AMD EPYC, Intel Xeon).", "LAK ground state, with core levels and field gradients, in VASP (167 atoms): 1,313 s on 16 vCPUs (AMD EPYC).", "HSE06 ground state, with core levels and field gradients, in VASP (167 atoms): 1,914 s on 16 vCPUs (Intel Xeon)."]}